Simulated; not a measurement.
{"formula": "CeRh2As2", "space_group": "P4/nmm", "property": "relaxed structure and formation energy", "method": {"name": "r²SCAN", "program": "dft", "known_error": "On compounds other than oxides and halides in our tests, it missed measured formation enthalpies by 0.06 eV per atom and volumes by 1.6% on average."}, "notes": ["A learned potential took the relaxation's first steps, and DFT finished it. No distortion of lower symmetry was looked for, except any that an order of spins or orbitals brings, so the crystal may be unstable against one.", "The hull is built from a list of measured and predicted phases of these elements, in the same method. Most of those were relaxed by a learned potential and then loosely by DFT, which in a few left the potential's cell as it was.", "In our tests the cohesive energies of 22 transition metals missed by 0.4 eV per atom on average, and a compound carries its elements' errors in proportion.", "The states at the Fermi level are averaged over about 0.1 eV.", "A label such as Rh1 counts that element's sites, in the structure's order.", "The formation energy is relative to fcc Ce, fcc Rh and black As (not its usual form).", "r²SCAN leaves the 4f electron of trivalent Ce at the Fermi level, which can make an insulator a metal. A partly filled 4f shell has several states in r²SCAN, and a calculation can end in one that is up to 0.1 eV per atom above the lowest.", "r²SCAN can give a metal moments that are too large, or that the real one lacks, and can choose the wrong order.", "The moment on Ce is the spin alone, without the orbital moment, which opposes the spin and is usually larger."], "structure": {"origin_choice": 2, "cell": {"a": 4.324, "c": 9.763}, "sites": [["Ce", "2c", 0.25, 0.25, 0.2555], ["Rh", "2a", 0.75, 0.25, 0], ["Rh", "2c", 0.25, 0.25, 0.6166], ["As", "2b", 0.75, 0.25, 0.5], ["As", "2c", 0.25, 0.25, 0.8657]], "relaxed_in": "r²SCAN", "before_relaxation": {"source": "a calculated one from the Materials Project", "space_group": "P4/nmm", "origin_choice": 2, "cell": {"a": 4.296, "c": 9.876}, "sites": [["Ce", "2c", 0.25, 0.25, 0.2541], ["Rh", "2a", 0.75, 0.25, 0], ["Rh", "2c", 0.25, 0.25, 0.6183], ["As", "2b", 0.75, 0.25, 0.5], ["As", "2c", 0.25, 0.25, 0.8632]]}}, "values": {"formation_energy_eV_per_atom": -1.032, "energy_above_hull_meV_per_atom": 0, "cohesive_energy_eV_per_atom": 5.15, "band_gap_eV": 0.0, "states_at_fermi_level_per_eV_per_atom": 0.61, "unenhanced_sommerfeld_coefficient_mJ_per_K2_per_mol_of_atoms": 1.43, "density_g_per_cm3": 9.02, "volume_Å3_per_atom": 18.25, "magnetic_order": "ferrimagnetic", "kind_of_order_is_decided_in_this_method": true, "net_moment_μB_per_formula_unit": 0.37, "dimensions_of_bonding": 3, "is_polar": false, "nearest_neighbours_Å": {"Rh–As": 2.43, "Ce–As": 3.22}, "neighbours": {"Ce": "8 As (4 at 3.22 and 4 at 3.28 Å) and 9 Rh (8 at 3.30 and 1 at 3.53 Å) [1 more As at 3.81 Å]", "Rh1": "4 As at 2.53 Å, 4 Rh at 3.06 Å and 4 Ce at 3.30 Å [RhAs₄ tetrahedron, angles 106 to 118°]", "Rh2": "5 As (1 at 2.43 and 4 at 2.44 Å) and 5 Ce (4 at 3.30 and 1 at 3.53 Å) [distorted RhAs₅ square pyramid]", "As1": "4 Rh at 2.44 Å and 4 Ce at 3.22 Å", "As2": "5 Rh (1 at 2.43 and 4 at 2.53 Å) and 4 Ce at 3.28 Å"}, "lowest_mixture_of_other_formulas": [{"formula": "CeRh3As2", "space_group": "C2/m", "share_of_atoms": 0.72, "formation_energy_eV_per_atom": -0.949, "structure_is_from": "Alexandria"}, {"formula": "CeAs", "space_group": "Fm-3m", "share_of_atoms": 0.16, "formation_energy_eV_per_atom": -1.752, "structure_is_from": "the Materials Project"}, {"formula": "RhAs2", "space_group": "P2_1/c", "share_of_atoms": 0.12, "formation_energy_eV_per_atom": -0.568, "structure_is_from": "the Materials Project"}], "energy_above_that_mixture_meV_per_atom": 0}, "measured": ["The measured magnetic order is antiferromagnetic, in an A-type pattern with an incommensurate modulation, by nuclear quadrupole resonance, on a single crystal (Ogata et al., arXiv:2607.18686, 2026).", "The measured superconducting critical temperature is 0.32 K, from the specific heat, on a single crystal (Chajewski and Kaczorowski, arXiv:2402.18763, 2024).", "The measured Sommerfeld coefficient is about 1000 mJ/K² per mole of formula units, in a high magnetic field that suppresses superconductivity, in the limit of 0 K, from the heat capacity, on a single crystal (Khim et al., arXiv:2101.09522, 2021).", "A real order can be non-collinear, or repeat over a longer distance than any of the few arrangements that are calculated.", "Measured: Sommerfeld coefficient 200 mJ/(K² mol of atoms) (roughly, in a high magnetic field that suppresses superconductivity, in the limit of 0 K, from the heat capacity, on a single crystal).", "Measured: band gap 0 eV (tetragonal CaBe2Ge2-type, metallic, no gap)."], "notes_on_the_results": {"notes": ["Learned potentials relaxed some other structures of this formula and put them higher, and DFT didn't calculate them. The nearest is in space group I4/mmm, and is estimated to lie about 85 meV per atom higher.", "The relaxed crystal is itself among the listed phases, one from the Materials Project, and the Materials Project or the COD lists a sample in its space group."]}, "run_times": {"relaxation_and_ground_state": ["r²SCAN single point, 7 runs (10 atoms): from 37 s (64 k-points, spin-polarised) to 3.2 min (256 k-points, spin-polarised, light settings) on 4 vCPUs (AMD EPYC), summing to 12 min.", "r²SCAN single point, 12 runs (spin-polarised): from 56 s (20 atoms, 128 k-points, light settings) to 7.7 min (10 atoms, 512 k-points) on 16 vCPUs, summing to 34 min.", "r²SCAN relaxation, 7 runs (spin-polarised): from 84 s (10 atoms, 486 k-points, 3 steps) to 9.5 min (10 atoms, 486 k-points, 4 steps) on 16 vCPUs (AMD EPYC), summing to 28 min.", "r²SCAN single point with band energies (10 atoms, 486 k-points, bands at 126 k-points, spin-polarised): 2.2 min on 16 vCPUs (AMD EPYC).", "Together these used 18 vCPU-hours."]}}